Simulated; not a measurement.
{"formula": "HfPd8Al2", "space_group": "Immm", "property": "orbital make-up of the electronic states", "method": {"name": "r²SCAN, with Löwdin's projections of the states", "program": "our DFT code", "known_error": "In our tests on 61 crystals, our DFT code and VASP agreed within 0.05 eV on a centre and 1 point on a share nine times in ten, but another choice of orbitals often changes a share by 10 to 60% of itself, and typically moves a centre by 0.1 eV, or by 0.3 for an early metal's d and 0.7 for a metal's p."}, "notes": ["Our DFT code projects the states on free atoms' orbitals, made orthogonal by Löwdin's method, and our own script averages over energy, so counts and shares are approximate.", "A shell's centre is the mean energy of the middle 80% of its filled states, over all its element's atoms, and its marks are the means around their 10% and 90% points. Its count includes its share of the bonds, so a formally empty shell has one too.", "Energies are from the Fermi level, and states are counted down to −12 eV, or −17 for Hf 5d and Al 3p. A shell may have gaps between its marks, so its centre is a mean and needn't be a level. Weight in a distant band can pull a mark far out, and the centre too.", "Densities of states are of both spins, and are converged to about 5%, except beside narrow peaks and in dips. Those at the Fermi level are averaged over about 0.1 eV, so beside a steep edge they take in its tail.", "The rest of the states lies in shells that aren't named, such as most elements' outer s, or in no orbital, as between the atoms. Most metals' empty p shells aren't projected on, so their neighbours' counts and shares take in part of that weight.", "These states are calculated without spin–orbit coupling, which would split Hf 5d."], "values": {"filled_shells": {"Hf 5d": {"electrons_per_atom": 2.7, "centre_eV": -3.25, "lower_mark_eV": -5.3, "upper_mark_eV": -0.7}, "Pd 4d": {"electrons_per_atom": 9.3, "centre_eV": -3.11, "lower_mark_eV": -5.0, "upper_mark_eV": -1.3}, "Al 3p": {"electrons_per_atom": 2.0, "centre_eV": -3.61, "lower_mark_eV": -5.8, "upper_mark_eV": -0.7}}, "states_at_the_fermi_level_per_eV_per_atom": 0.33, "mean_states_per_eV_per_atom_in_ranges_from_the_fermi_level": {"−1.5 to 0 eV": 0.7, "−0.3 to 0 eV": 0.33, "0 to 0.3 eV": 0.3, "0 to 1.5 eV": 0.32}, "shares_at_the_fermi_level_percent": {"Pd 4d": 38, "Al 3p": 19, "Hf 5d": 14, "the rest": 28}, "states_at_the_fermi_level_per_eV_per_atom_of_its_element": {"Hf 5d": 0.53, "Pd 4d": 0.18, "Al 3p": 0.35}}, "structure": {"cell": {"a": 4.017, "b": 6.881, "c": 12.265}, "sites": [["Hf", "2a", 0, 0, 0], ["Pd", "4h", 0, 0.1994, 0.5], ["Pd", "4j", 0.5, 0, 0.1487], ["Pd", "8l", 0, 0.2803, 0.1647], ["Al", "4i", 0, 0, 0.3132]], "relaxed_in": "r²SCAN", "starting_structure": "a calculated one from the Alexandria database"}, "ground_state": {"method": "r²SCAN", "program": "our DFT code", "energy_above_hull_meV_per_atom": 55, "magnetic_order": "none"}, "notes_on_the_results": {"notes": ["Within 1.5 eV of the Fermi level the density of states, per eV and atom and averaged over about 0.1 eV, is highest (1.31) at the lower end of that range. Within 1.5 eV of the Fermi level it is lowest (0.25) at +0.50 eV."]}, "run_times": {"this_property": ["Our DFT code, r²SCAN single point with density of states (11 atoms, 9×9×9 k-mesh, 17×17×17 k-mesh for the density of states): 44 s on 16 vCPUs (AMD EPYC)."]}}